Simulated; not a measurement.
{"fragment": "CO", "formula": "CO", "covered_by": "SiCl*, 11 in the cell, or 9.4 a nm²", "face": "CoSi(100)", "about": "Part of a network of reactions for the thermal atomic layer deposition of CoSi on itself. The slab was cut from the crystal at rev-vdW-DF2's lattice (a = 4.419 Å), and is 7.5 Å thick, with its lowest 50% of atoms held and Co and Si outermost. In rev-vdW-DF2 it had the lowest surface energy, by only 1 to 3%, of 29 endings of 6 low-index faces that aren't polar, each in its smallest cell, at chemical potentials midway between those of the film's equilibria with its two neighbouring solids. In rev-vdW-DF2's tests of this slab with Cl, CO and an adatom, a finer k-mesh than the energies' moved an energy of adsorption by up to 0.008 eV (0.5%), a wider cell (where the site was the same) by 0.005 eV (0.3%), and more held layers by 0.01 eV (0.7%), where the percentages are of those energies' mean size. The clean slab has no moment in rev-vdW-DF2, but r²SCAN+rVV10 has a magnetic state that is 20 meV an atom lower, which isn't used.", "method": "Plane-wave PAW DFT in our DFT code. rev-vdW-DF2 made the structures and vibrations, from starts that learned potentials proposed, and r²SCAN+rVV10, optB88-vdW and RPBE are single points on those structures. optB88-vdW is close kin to rev-vdW-DF2, so their agreement shows little. RPBE has no dispersion, so it binds large fragments too weakly, to the slab and to each other. A star marks what is adsorbed. Energies are electronic, with no zero-point energy unless they say so. PET-MAD ran with D3 dispersion. The slab is Co48Si48, with its lowest 48 atoms held, in a cell of 1.17 nm² by 27.5 Å, with a dipole correction. Its k-mesh is 2×2 shifted for structures and 3×3 for energies, which are extrapolated from a Gaussian smearing of 0.2 eV. Each energy had a search for lower electronic states. rev-vdW-DF2's also tested for a magnet, and the other methods have spin only where it found one. In a bond or a structure the slab's atoms are marked (s) and the layer's (l), and z is from the slab's highest atom under the layer alone. Atoms count as bonded within 1.22 times the sum of their covalent radii plus 0.1 Å, and hollows of different stacking aren't told apart. Wavenumbers are with the slab held still, so by the reduced mass the stretch of a bond to one of its atoms is too low, by up to about half where that atom is much the lighter. The layer is held still too, so the stretch of a heavy atom's bond to one of its light atoms can be several times too low. The layer's copies are spectators, and whatever the equation names is added to them. Every structure has that same count, which stay whole on the slab but are arranged anew, and its energy is taken against the layer alone, as its own search arranged it, which needn't be the lowest way. What is added can squeeze the spectators into the rest of a small cell, which can cost more than on a wide face at this coverage. Only a metal atom that is added, bare or in a complex, may bond to spectators, and not if one of its ligands is their like. Any other bond to one counts as another species, and so as another step. Whether such a layer would form, or last at a process's temperature, isn't tested here.", "the_layer_alone_in_rev-vdW-DF2": {"copies_by_their_bonds": {"Si to 2 Co and 3 Si": 5, "Si to 1 Co and 1 Si": 4, "Si to 3 Co and 2 Si": 1, "Si to 1 Co and 2 Si": 1}, "contacts_of_bonding_length_between_copies": {"Si–Si": 8}}, "known_errors": ["Against 9 binding energies of H, O and small molecules on Ru, Rh and Ir, derived from measurements, the mean absolute error was 0.33 eV (29% of the mean size) in rev-vdW-DF2, 0.49 (43%) in r²SCAN+rVV10, 0.33 (29%) in optB88-vdW and 0.29 (25%) in RPBE. In rev-vdW-DF2, all of them were too strong. RPBE's error is mostly that of NH₃ and two alkanes, which it binds too weakly or not at all. In rev-vdW-DF2, 7 differences between them of over 0.2 eV (0.61 on average) were 25% off, and 100% had the right sign. So rev-vdW-DF2 missed our pass mark (0.2 eV and 25%, with differences under 50% off and 85% right in sign). Trends between faces are barely tested. No measured case had a halogen, a precursor or a large ligand, or was on Mo or a compound.", "That check is of clean faces. Among spectators only two values were checked, water's binding among O on Ru and CO's barrier to burning among O on Rh (with 0.44 of a layer, against the measured 0.5), and the mean absolute error was 0.18 eV (20% of the mean size) in rev-vdW-DF2, 0.33 (37%) in r²SCAN+rVV10, 0.18 (21%) in optB88-vdW and 0.27 (30%) in RPBE. These are too few for a pass.", "A lower arrangement may exist. A fragment that is no step's reactant has seldom had such a start.", "Of 161 random states and tops on covered faces, a search twice as long from another seed found one lower by over 0.1 eV for 29 (18%), by 1.12 eV at most, and only a higher one for 25. It found one for 1 of the 2 that had none.", "In 14 random cases with no spin in the narrower cells, VASP's r²SCAN+rVV10 gave the saddles' heights over their two ends within 0.008 eV of this program's on average (1.0% of their mean size), and 0.04 eV at worst."], "search": "The learned potential PET-MAD relaxed 56 starts, and then 48 changes to the lowest. Some were set aside, as a spectator broke up (18 starts); it bonded to a spectator (7 starts); a spectator rose out of contact with the slab (6 starts). Another learned potential relaxed the lowest again. DFT relaxed 5 of the proposed structures.", "reaction": "CO(g) → CO*", "its_energy_eV": {"covered": {"rev-vdW-DF2": -0.43, "r²SCAN+rVV10": -0.26, "optB88-vdW": -0.37, "RPBE": 0.51, "range": "0.94 eV, 239% of their mean size (0.17 eV without RPBE)", "signs": "differ, but only by RPBE's"}, "clean": {"rev-vdW-DF2": -2.08, "r²SCAN+rVV10": -2.26, "optB88-vdW": -2.04, "RPBE": -1.72}}, "rise_from_the_clean_face_eV": {"rev-vdW-DF2": 1.66, "r²SCAN+rVV10": 2.01, "optB88-vdW": 1.68, "RPBE": 2.23, "range": "0.57 eV, 30% of their mean size (0.35 eV without RPBE)", "signs": "agree"}, "in_rev-vdW-DF2": {"bonded": "C to 1 Co", "bonded_on_the_clean_face": "C to 1 Co", "bonds_to_the_slab_Å": {"C1–Co(s)": [1.75]}, "own_bonds_Å": {"C1–O2": 1.15}, "bader_charge_e": -0.26, "bader_charges_e": {"C1": 0.85, "O2": -1.11}, "work_function_eV": {"the_layer_alone": 5.47, "with_it": 5.46}, "wavenumbers_cm-1": "163 209 422 441 446 1990", "to_the_nearest_spectators_Å": ["O2–Cl(l) 2.87", "O2–Cl(l) 2.96", "C1–Cl(l) 3.00"], "structure_Å": "C1 0.00 0.00 1.60; O2 -0.27 -0.25 2.69; Co(s) 0.30 0.34 -0.09; Cl(l) -1.29 2.41 3.03; Cl(l) -0.76 -3.17 2.86; Cl(l) 2.57 -0.55 3.06"}, "run_times": ["a search for a fragment's layers with the learned potential PET-MAD (132 atoms): 4,840 s on 16 vCPUs (AMD EPYC).", "anneals by molecular dynamics, and relaxations with a learned potential, and not DFT (118 atoms): 111 s on one shared H100.", "relaxations with a learned potential, and not DFT, 2 runs (118 to 120 atoms): 2 s each on one shared H100.", "rev-vdW-DF2 relaxation of a slab in our DFT code, 10 runs (118 to 120 atoms): 95 to 391 s each on 16 vCPUs (AMD EPYC, Intel Xeon).", "rev-vdW-DF2 single point on a slab in our DFT code, with a search for lower electronic states, 4 runs (118 to 120 atoms): 30 to 533 s each on 16 vCPUs (AMD EPYC).", "a search for a fragment's poses with the learned potential PET-MAD (98 atoms): 271 s on 16 vCPUs (AMD EPYC).", "a search for a fragment's poses among spectators with the learned potential PET-MAD (120 atoms): 634 s on 16 vCPUs (AMD EPYC).", "r²SCAN+rVV10 single point on a slab in our DFT code, with a search for lower electronic states, 2 runs (118 to 120 atoms): 297 to 532 s each on 16 vCPUs (Intel Xeon).", "optB88-vdW single point on a slab in our DFT code, with a search for lower electronic states, 2 runs (118 to 120 atoms): 63 to 87 s each on 16 vCPUs (AMD EPYC).", "RPBE single point on a slab in our DFT code, with a search for lower electronic states, 2 runs (118 to 120 atoms): 47 to 53 s each on 16 vCPUs (AMD EPYC).", "rev-vdW-DF2 force constants of an adsorbate by finite differences in our DFT code (120 atoms): 374 s on 16 vCPUs (Intel Xeon)."]}